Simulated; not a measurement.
{"formula": "Na3Sr3Bi2P", "space_group": "P-62m", "property": "refractive index and optical absorption", "method": {"name": "r²SCAN+rVV10 by independent particles, moved to HSE06's gap, without excitons, local fields, phonons or spin–orbit coupling", "program": "dft", "known_error": "In our tests on 54 crystals with direct gaps over 1.2 eV, it missed the refractive index measured below the gap by 3% on average, while Abbe numbers were about a quarter too high, and absorption near the edge was often only half the measured."}, "notes": ["If p, d or f levels of Bi form a band edge, spin–orbit coupling mixes them, which can shrink the spread between polarisations.", "The onsets share the error of HSE06's gap. In our tests on 56 compounds of Tl, Pb or Bi, HSE06 without spin–orbit coupling missed the measured gap by 0.5 eV on average, and was usually too wide.", "The remaining notes are on the crystal's structure and ground state.", "Without spin–orbit coupling, the gap in r²SCAN+rVV10 of a compound of Pb, Bi or Po can be far wider than the real one, as it is in PbTe and Bi₂Te₃.", "With spin–orbit coupling a gap in r²SCAN+rVV10 is usually too narrow, so it needn't be nearer the real one than the gap without."], "caution": "Some of these results are doubtful; see the notes after them.", "values": {"refractive_index_at_long_wavelengths": 2.96, "electronic_permittivity": 8.78, "refractive_index_at_589_nm": 3.78, "refractive_index_at_589_nm_by_polarisation": {"across c": 4.05, "along c": 3.19}, "birefringence_at_long_wavelengths": 0.028, "birefringence_at_589_nm": 0.865, "abbe_number": null, "onset_of_direct_absorption_at_1_per_μm_eV": 1.47, "onset_above_band_gap_eV": 0.33, "onset_of_direct_absorption_at_10_per_μm_eV": 2.03, "direct_absorption_at_589_nm_per_μm": 10, "efficiency_of_an_ideal_solar_cell_0.5_μm_thick_by_direct_absorption_percent": 26.6}, "structure": {"cell": {"a": 8.138, "c": 4.786}, "sites": [["Na", "3f", 0.2291, 0, 0], ["Sr", "3g", 0.6077, 0, 0.5], ["Bi", "2c", "1/3", "2/3", 0], ["P", "1b", 0, 0, 0.5]], "relaxed_in": "r²SCAN+rVV10", "starting_structure": "a calculated one, made by putting other elements into a structure from the Materials Project or the Crystallography Open Database and relaxing it with the learned potential PET-OMat"}, "ground_state": {"method": "r²SCAN+rVV10", "program": "dft", "energy_above_hull_meV_per_atom": 25, "magnetic_order": "none"}, "notes_on_the_results": {"notes": ["Every transition is moved up by 0.02 eV, which makes the least direct gap 1.14 eV, as in HSE06. That is also its band gap.", "The transition across r²SCAN+rVV10's least direct gap, at Γ, is allowed: its Kane energy 2|p|²/m is 2.72 eV, as a mean over polarisations (0.00 across c and 8.2 along c).", "Direct absorption that is under 1 per μm, but can still matter in a thick piece, begins at the least direct gap of 1.14 eV.", "Some polarisation reaches 1 per μm at 1.20 eV, and at 1.58 eV all of them do, a spread of 0.38 eV. By axis, it is first reached at 1.58 eV across c and 1.20 eV along c.", "Up to 8 eV, the mean ε₂, smoothed by 0.1 eV, has peaks of 16 at 3.1 eV and 11 at 3.9 eV.", "Light of 589 nm lies above the direct gap, so the index there is the real part of a complex one, which we haven't tested and which can change fast with the wavelength. The mean index rises by 0.2330 from 656 to 486 nm, for an Abbe number of 12.0, which doesn't count, since the crystal absorbs at or near those wavelengths.", "Sunlight (AM1.5G) offers 42.9 mA/cm² above the band gap of 1.14 eV, of which a film 500 nm thick on a mirror, with no reflection at its front, absorbs 34.4. With only the radiative loss of a perfect absorber with that gap, a film's efficiency would be 26.6%.", "Spin–orbit coupling, which is left out, narrows the least direct gap by 0.32 eV, and may move the onsets by as much. A solar cell's efficiency could be far from this one."]}, "run_times": {"this_property": ["HSE06 single point with band energies (9 atoms, 96 k-points, bands at 3 k-points): 61 s on 16 vCPUs (Intel Xeon).", "r²SCAN+rVV10 single point with independent-particle optics (9 atoms, 96 k-points, 110 bands, k·p interpolation between the k-points): 72 s on 4 vCPUs (Intel Xeon).", "r²SCAN+rVV10 single point with independent-particle optics (9 atoms, 96 k-points, 1 k-point for the optics, 30 empty bands): 52 s on 4 vCPUs (Intel Xeon).", "Together these used 25 vCPU-minutes."]}}